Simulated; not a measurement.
{"material": "amorphous Fe₆₈B₂₇Ga₅", "nominal_atomic_percent": {"B": 27.0, "Fe": 68.0, "Ga": 5.0}, "how_its_cells_were_made": "The learned potential PET-OMat-S 1.0 cooled 4 melts of about 100 atoms (starting temperature 2400 to 2600 K) at 66 to 73 K/ps, with its pressure corrected to DFT's, to 45% of their starting temperature, and then to 300 K in a few ps. VASP, in r²SCAN at one k-point, with collinear spin from a ferromagnetic start, then relaxed each glass's atoms and volume at 0 K. So fast a quench leaves more disorder than a real glass has, and the composition may really crystallise or unmix.", "cell": "Number 1 of 4. One cell's values scatter about the glass's.", "atoms_in_the_cell": {"B": 27, "Fe": 68, "Ga": 5}, "structure": {"method": "A learned potential's quench, relaxed in r²SCAN by VASP.", "cubic_cell_side_angstrom": 10.06, "positions_angstrom": {"B": [[2.18, 5.49, 9.8], [6.07, 9.31, 7.57], [2.52, 0.96, 6.43], [0.69, 9.94, 9.86], [3.34, 4.33, 9.3], [8.09, 1.5, 5.83], [9.32, 4.31, 1.23], [5.03, 2.29, 7.81], [7.89, 4.94, 4.2], [4.98, 6.93, 4.93], [6.64, 3.74, 4.23], [8.66, 7.84, 6.83], [3.91, 0.06, 5.69], [5.26, 2.64, 4.05], [0.77, 3.02, 7.99], [4.88, 6.18, 1.83], [9.73, 0.27, 1.19], [8.1, 10.04, 4.99], [7.01, 9.32, 0.01], [2.62, 7.77, 2.69], [3.06, 4.04, 6.05], [8.23, 4.51, 8.28], [6.39, 3.92, 0.64], [6.45, 5.5, 1.54], [5.23, 6.18, 6.55], [1.81, 4.95, 3.05], [2.56, 2.73, 0.4]], "Fe": [[3.2, 6.21, 5.89], [3.58, 8.45, 4.48], [3.21, 9.65, 2.15], [9.1, 2.22, 2.02], [8.15, 2.91, 10.05], [3.09, 3.48, 3.95], [7.17, 4.95, 6.28], [1.16, 0.79, 7.96], [4.94, 8.1, 2.64], [1.47, 2.71, 6.11], [6.42, 6.21, 3.55], [4.12, 2.21, 5.89], [8.14, 9.94, 7.07], [4.96, 0.52, 3.65], [7.02, 8.79, 3.74], [5.1, 8.42, 9.33], [7.62, 0.03, 1.7], [6.59, 7.5, 1.03], [6.07, 0.24, 5.77], [5.18, 4.17, 2.49], [0.96, 6.13, 1.49], [1.21, 6.92, 4.05], [0.57, 2.09, 9.85], [0.11, 4.49, 9.38], [0.15, 0.75, 5.7], [7.92, 5.5, 0.13], [2.03, 9.0, 6.23], [0.99, 6.99, 9.22], [4.66, 2.78, 9.94], [5.07, 5.36, 10.01], [3.3, 7.19, 0.73], [1.42, 1.14, 1.88], [2.89, 2.55, 8.13], [7.47, 8.21, 8.53], [3.64, 6.5, 8.35], [8.98, 6.41, 8.16], [6.33, 2.14, 1.82], [7.26, 1.6, 3.92], [4.52, 8.23, 6.74], [3.18, 4.63, 1.36], [8.81, 2.43, 7.61], [7.65, 4.11, 2.37], [2.58, 0.98, 4.3], [4.92, 4.63, 5.06], [9.75, 4.87, 3.22], [8.72, 0.43, 9.42], [8.78, 3.28, 4.99], [6.38, 6.17, 8.26], [4.56, 4.35, 7.5], [9.73, 4.51, 6.86], [6.8, 7.69, 6.02], [1.14, 8.61, 1.41], [2.85, 0.69, 10.02], [3.74, 2.07, 2.1], [9.08, 8.22, 0.29], [6.5, 3.6, 8.59], [9.35, 0.23, 3.33], [9.56, 8.59, 5.22], [6.44, 2.67, 6.21], [3.54, 6.07, 3.41], [4.17, 0.4, 7.8], [1.99, 4.81, 7.73], [1.14, 3.59, 1.64], [1.28, 4.82, 5.08], [1.35, 9.21, 3.74], [0.02, 8.8, 7.95], [6.46, 0.98, 8.8], [8.93, 6.33, 5.16]], "Ga": [[0.69, 2.5, 3.83], [0.9, 6.81, 6.63], [5.17, 0.23, 0.93], [2.6, 8.74, 8.71], [9.09, 7.6, 2.78]]}}, "density": {"method": "The volume that VASP's r²SCAN gave after the learned potential's quench.", "known_error": "Against 31 measured amorphous metals it was 3% high on average, and its root-mean-square error in a change was 9%.", "g_per_cm3": 7.24}}